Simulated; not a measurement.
{"formula": "Ni3Pt4Zn", "space_group": "I4/mmm", "property": "orbital make-up of the electronic states", "method": {"name": "r²SCAN, with Löwdin's projections of the states", "program": "our DFT code", "known_error": "In our tests on 61 crystals, our DFT code and VASP agreed within 0.05 eV on a centre and 1 point on a share nine times in ten, but another choice of orbitals often changes a share by 10 to 60% of itself, and typically moves a centre by 0.1 eV, or by 0.3 for an early metal's d and 0.7 for a metal's p."}, "notes": ["Our DFT code projects the states on free atoms' orbitals, made orthogonal by Löwdin's method, and our own script averages over energy, so counts and shares are approximate.", "A shell's centre is the mean energy of the middle 80% of its filled states, over all its element's atoms, and its marks are the means around their 10% and 90% points. Its count includes its share of the bonds, so a formally empty shell has one too.", "In our tests against measurement (in arXiv:1505.05245 and arXiv:2007.11150), r²SCAN put the d states of Zn and Cd 1.6 to 3.2 eV too high.", "Energies are from the Fermi level, and states are counted down to −12 eV, or −17 for Zn 3d. A shell may have gaps between its marks, so its centre is a mean and needn't be a level. Weight in a distant band can pull a mark far out, and the centre too.", "Densities of states are of both spins, and are converged to about 5%, except beside narrow peaks and in dips. Those at the Fermi level are averaged over about 0.1 eV, so beside a steep edge they take in its tail.", "The rest of the states lies in shells that aren't named, such as most elements' outer s, or in no orbital, as between the atoms. Most metals' empty p shells aren't projected on, so their neighbours' counts and shares take in part of that weight.", "These states are calculated without spin–orbit coupling, which would split Pt 5d.", "The remaining notes are on the crystal's structure and ground state.", "r²SCAN can give a metal moments that are too large, or that the real one lacks, and can choose the wrong order."], "values": {"filled_shells": {"Ni 3d": {"electrons_per_atom": 8.7, "centre_eV": -2.0, "lower_mark_eV": -4.4, "upper_mark_eV": -0.6}, "Pt 5d": {"electrons_per_atom": 9.1, "centre_eV": -3.57, "lower_mark_eV": -6.0, "upper_mark_eV": -1.1}, "Zn 3d": {"electrons_per_atom": 10.0, "centre_eV": -7.25, "lower_mark_eV": -7.5, "upper_mark_eV": -5.8}}, "states_at_the_fermi_level_per_eV_per_atom": 0.75, "mean_states_per_eV_per_atom_in_ranges_from_the_fermi_level": {"−1.5 to 0 eV": 1.48, "−0.3 to 0 eV": 0.89, "0 to 0.3 eV": 0.76, "0 to 1.5 eV": 0.51}, "shares_at_the_fermi_level_percent": {"Ni 3d": 55, "Pt 5d": 30, "the rest": 14}, "states_at_the_fermi_level_per_eV_per_atom_of_its_element": {"Ni 3d": 1.09, "Pt 5d": 0.45, "Zn 3d": 0.015}}, "structure": {"cell": {"a": 3.871, "c": 14.291}, "sites": [["Ni", "2a", 0, 0, 0], ["Ni", "4e", 0, 0, 0.2496], ["Pt", "8g", 0, 0.5, 0.127], ["Zn", "2b", 0, 0, 0.5]], "relaxed_in": "r²SCAN", "starting_structure": "a calculated one from the Alexandria database"}, "ground_state": {"method": "r²SCAN", "program": "our DFT code", "energy_above_hull_meV_per_atom": 8, "magnetic_order": "ferromagnetic"}, "notes_on_the_results": {"notes": ["Within 1.5 eV of the Fermi level the density of states, per eV and atom and averaged over about 0.1 eV, is highest (2.20) at −1.40 eV. Within 1.5 eV of the Fermi level it is lowest (0.23) at +0.95 eV."]}, "run_times": {"this_property": ["Our DFT code, r²SCAN single point with density of states (8 atoms, 10×10×10 k-mesh, 18×18×18 k-mesh for the density of states, spin-polarised): 54 s on 16 vCPUs (AMD EPYC)."]}}